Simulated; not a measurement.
{"formula": "CsRbSnSe3", "space_group": "C2/m", "property": "Mössbauer parameters", "of": {"nucleus": "119Sn"}, "method": {"name": "r²SCAN+rVV10", "program": "dft", "known_error": "In our tests its isomer shifts missed 27 measured ones by 0.12 mm/s on average, and its splittings were typically a quarter off, and too large for tin(II)."}, "notes": ["The parameters are for atoms at rest. Velocities are for the γ ray of 23.87 keV. The splitting has the sign of eQVzz, for the excited level's tabulated quadrupole moment Q of −132 mb (Stone, IAEA, INDC(NDS)-0833, 2021).", "The isomer shift is against CaSnO₃ or SnO₂, from the density at the nucleus by a straight line that is fitted to the measured shifts of 27 sites. How well it ranks similar crystals hasn't been tested.", "Spin–orbit coupling is left out, which can move the gradients at and beside Sn. In our tests it moved some heavy elements' by next to nothing, and Bi's in Bi₂Se₃ by over half.", "Where the asymmetry is near 1, the signs and Vzz's axis say little.", "The remaining notes are on the crystal's structure and ground state.", "The gap in r²SCAN+rVV10 is typically 20 to 30% too narrow, by our tests."], "values": {"sites": {"Sn": {"isomer_shift_mm_per_s": 1.5, "quadrupole_splitting_mm_per_s": 1.18, "Vzz_1e21_V_per_m2": -12.9, "asymmetry": 0.82, "Vzz_axis": "at 28° to its shortest bond (to Se)"}}}, "structure": {"cell": {"a": 14.481, "b": 7.34, "c": 10.437, "beta": 125.83}, "sites": [["Cs", "4i", 0.1926, 0, 0.822], ["Rb", "4i", 0.4141, 0, 0.6332], ["Sn", "4i", 0.1264, 0, 0.1947], ["Se", "4g", 0, 0.262, 0], ["Se", "4i", 0.119, 0, 0.425], ["Se", "4i", 0.3144, 0, 0.2416]], "relaxed_in": "r²SCAN+rVV10", "starting_structure": "a calculated one, made by putting other elements into a structure from the Materials Project or the Crystallography Open Database and relaxing it with the learned potential PET-OMat"}, "ground_state": {"method": "r²SCAN+rVV10", "program": "dft", "energy_above_hull_meV_per_atom": 0, "magnetic_order": "none"}, "notes_on_the_results": {"notes": ["By Löwdin's projections, Sn's valence shell holds 1.22 s and 2.09 p electrons, of which the p orbital along the axis of Vzz holds 0.73 electrons, and the two across it 0.68 each on average. These counts move charge from anions to cations, so they compare only between sites with like neighbours, and to about 0.03 electron. In our tests an imbalance of under 0.2 electron followed the gradient poorly. In a few test crystals an s electron was worth about +3.6 mm/s of shift, and a p electron −0.4."]}, "run_times": {"this_property": ["r²SCAN+rVV10 single point with electric field gradients (12 atoms, 96 k-points): 15 s on 16 vCPUs (Intel Xeon).", "r²SCAN+rVV10 single point (12 atoms, 96 k-points): 32 s on 16 vCPUs (Intel Xeon).", "Together these used 13 vCPU-minutes."]}}